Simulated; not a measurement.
{"formula": "Ca7CoN6", "space_group": "Pbcn", "property": "refractive index and optical absorption", "method": {"name": "r²SCAN by independent particles, moved to HSE06's gap, without excitons, local fields, phonons or spin–orbit coupling", "program": "dft", "known_error": "We have no test on magnets, and in our tests on 54 other crystals with direct gaps over 1.2 eV, it missed the refractive index measured below the gap by 3% on average."}, "notes": ["HSE06 can open a false gap in a magnetic chalcogenide, pnictide or intermetallic compound of V, Cr, Fe, Co or Ni that is really a metal, or make a real gap far too wide: in one of our tests three times the measured one.", "The onsets share the error of HSE06's gap. In our tests on 44 magnetic insulators of 3d metals, HSE06 missed the measured gap, mostly an edge of absorption, by 0.7 eV on average, and was usually too wide.", "The remaining notes are on the crystal's structure and ground state.", "r²SCAN can choose the wrong magnetic order, or give one to a crystal that really has none."], "caution": "Some of these results are doubtful; see the notes after them.", "values": {"refractive_index_at_long_wavelengths": 2.46, "electronic_permittivity": 6.06, "refractive_index_at_589_nm": 2.84, "refractive_index_at_589_nm_by_polarisation": {"along a": 2.92, "along b": 2.76, "along c": 2.85}, "birefringence_at_long_wavelengths": 0.052, "birefringence_at_589_nm": 0.159, "abbe_number": null, "onset_of_direct_absorption_at_1_per_μm_eV": 2.15, "onset_above_band_gap_eV": 0.16, "onset_of_direct_absorption_at_10_per_μm_eV": 2.36, "direct_absorption_at_589_nm_per_μm": 0.74, "efficiency_of_an_ideal_solar_cell_0.5_μm_thick_by_direct_absorption_percent": 19.8}, "structure": {"cell": {"a": 10.787, "b": 6.153, "c": 12.994}, "sites": [["Ca", "4c", 0, 0.0643, 0.25], ["Ca", "8d", 0.039, 0.2298, 0.5262], ["Ca", "8d", 0.1997, 0.3975, 0.1189], ["Ca", "8d", 0.2284, 0.3581, 0.8739], ["Co", "4c", 0, 0.5721, 0.25], ["N", "8d", 0.0482, 0.3923, 0.3602], ["N", "8d", 0.1342, 0.2473, 0.7095], ["N", "8d", 0.1663, 0.0962, 0.9963]], "relaxed_in": "r²SCAN", "starting_structure": "a calculated one from the Materials Project"}, "ground_state": {"method": "r²SCAN", "program": "dft", "energy_above_hull_meV_per_atom": 74, "magnetic_order": "antiferromagnetic"}, "notes_on_the_results": {"notes": ["Every transition is moved up by 1.33 eV, which makes the least direct gap 2.00 eV, as in HSE06. That is also its band gap.", "The transition across r²SCAN's least direct gap, at Γ, is weak: its Kane energy 2|p|²/m is 0.01 eV, as a mean over polarisations (0.01 along a, 0.00 along b and 0.03 along c). The first transition at that point whose mean Kane energy is 1 eV or more lies 1.62 eV higher.", "Some polarisation reaches 1 per μm at 2.01 eV, and at 2.23 eV all of them do, a spread of 0.21 eV. By axis, it is first reached at 2.14 eV along a, 2.23 eV along b and 2.01 eV along c. In between, the strongest absorption falls back to 0.89 per μm, at 2.13 eV.", "Up to 9 eV, the mean ε₂, smoothed by 0.1 eV, has 5 peaks, of which the lowest in energy and the most prominent are 2.0 at 2.4 eV, 5.8 at 3.0 eV, 4.8 at 3.5 eV and 7.1 at 5.7 eV.", "Light of 589 nm lies above the direct gap, so the index there is the real part of a complex one, which we haven't tested and which can change fast with the wavelength. The mean index rises by 0.0569 from 656 to 486 nm, for an Abbe number of 32.5, which doesn't count, since the crystal absorbs at or near those wavelengths.", "Sunlight (AM1.5G) offers 14.6 mA/cm² above the band gap of 2.00 eV, of which a film 500 nm thick on a mirror, with no reflection at its front, absorbs 12.7. With only the radiative loss of a perfect absorber with that gap, a film's efficiency would be 19.8%. That is as uncertain as the absorption near the edge.", "The shift exceeds the gap that it corrects, so the strength of the absorption near the edge is uncertain. Where that absorption is strong, the index is uncertain too, even at long wavelengths. In a magnet one shift for all transitions is crude, and those within an ion's own shell, which colour many such crystals, are missing.", "The remaining notes are on the crystal's structure and ground state.", "Without a U, the gap in r²SCAN of a compound with moments on an open d shell can be several times too narrow."]}, "run_times": {"this_property": ["HSE06 single point with band energies (56 atoms, 8 k-points, bands at 5 k-points, spin-polarised): 2.4 min on 32 vCPUs (Intel Xeon).", "r²SCAN single point with independent-particle optics (56 atoms, 54 k-points, 572 bands, k·p interpolation between the k-points, spin-polarised): 5.9 min on 16 vCPUs (AMD EPYC).", "r²SCAN single point with independent-particle optics (56 atoms, 54 k-points, 1 k-point for the optics, 233 empty bands, spin-polarised): 4.8 min on 16 vCPUs (AMD EPYC).", "Together these used 4.2 vCPU-hours."]}}